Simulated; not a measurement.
{"formula": "ZrS2", "space_group": "R-3m", "property": "large polarons", "method": {"name": "r²SCAN+rVV10, by Fröhlich's model and Feynman's solution of it, from the band masses, the Born charges and the vibrations at Γ, with the response to a field in r²SCAN", "program": "dft", "known_error": "In our tests on six simple semiconductors and halides, the electrons' coupling lay within 20% of the value that follows from measurements in five (listed by Devreese, arXiv:cond-mat/0004497) and was half of it in CuCl (whose measured phonon we took from memory), and holes, edges of d or f bands and compounds of Pb, Bi or Po weren't tested."}, "notes": ["Masses are in electron masses, at the polar phonons' energy from each band edge, and α is the Fröhlich coupling. The model leaves out short-range forces, which can trap a carrier whatever its α.", "Here k is in the reciprocal vectors of the cell that is given."], "caution": "Some of these results are doubtful; see the notes after them.", "values": {"electron_frohlich_coupling": 1.32, "electron_polaron_binding_meV": 52, "electron_polaron_mass_m_e": 0.68, "hole_frohlich_coupling": 1.7, "hole_polaron_binding_meV": 69, "hole_polaron_mass_m_e": 1.3, "mean_longitudinal_polar_phonon_meV": 39}, "structure": {"cell": {"a": 3.679, "c": 17.975}, "sites": [["Zr", "3a", 0, 0, 0], ["S", "6c", 0, 0, 0.2532]], "relaxed_in": "r²SCAN+rVV10", "starting_structure": "a calculated one from the Alexandria database"}, "ground_state": {"method": "r²SCAN+rVV10", "program": "dft", "energy_above_hull_meV_per_atom": 8, "magnetic_order": "none"}, "notes_on_the_results": {"notes": ["ε∞ is 7.78 and ε₀ is 30.2, and 1/ε∞ − 1/ε₀, as a mean over directions, is 0.0909. The longitudinal polar modes that screen most lie between 31 and 43 meV.", "Electrons, at the zone-boundary point k = (0, 0.5, 1): the conductivity mass is 0.51, and α uses ⟨√m⟩² = 0.59. Summed over the polar modes, α is 1.32, and with a mean phonon of 38 meV the length √(ħ/2mω) is 12.9 Å. The polaron is bound by 51.8 meV, and its mass is 0.68. With the band's anisotropy, the coupling is taken to add to the polaron's mass as α = 1.56 would in a round band. By direction and band, the masses run from about 0.29 to 2.2 or more, so one mass stands for them only roughly.", "Holes, at a point near k = (0.07, 0.07, 0): the conductivity mass is 0.82, and α uses ⟨√m⟩² = 1.0. Summed over the polar modes, α is 1.70, and with a mean phonon of 40 meV the length √(ħ/2mω) is 9.7 Å. The polaron is bound by 68.6 meV, and its mass is 1.3. With the band's anisotropy, the coupling is taken to add to the polaron's mass as α = 2.24 would in a round band. By direction and band, the masses run from about 0.41 to 4.2 or more, so one mass stands for them only roughly.", "With so narrow a calculated gap, ε∞ and a light band's mass can be far off, and the polarons' values with them.", "The remaining notes are on the crystal's structure and ground state.", "The crystal lies 8 meV per atom above another structure of this formula, in space group P-3m1.", "At its size, the gap in r²SCAN+rVV10 is typically 20 to 40% too narrow, by our tests, and can be under half the real one."]}, "run_times": {"this_property": ["r²SCAN+rVV10 finite-difference Γ-point phonons with their ground state (3 atoms, 242 k-points): 27 s on 4 vCPUs (Intel Xeon).", "r²SCAN DFPT permittivity and Born charges with their ground state (3 atoms, 242 k-points, further k-points of its own for the field's response): 14 s on 4 vCPUs (AMD EPYC).", "r²SCAN+rVV10 single point with band energies, 3 runs (3 atoms, 108 k-points): from 5 s (bands at 1 k-point) to 7 s (bands at 197 k-points) on 4 vCPUs (Intel Xeon), summing to 18 s.", "Together these used 3.9 vCPU-minutes."]}}